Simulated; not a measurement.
{"material": "amorphous La₅₁Si₃₄Al₉Sc₆ oxide", "family": "silicate, aluminate and oxynitride glasses", "design": {"Al": 9, "Mg": 0, "Sr": 0, "La": 51, "Y": 0, "Sc": 6, "Ta": 0, "Ti": 0, "nitrogen": 0}, "nominal_atomic_percent": {"La": 19.1, "Si": 12.73, "Al": 3.37, "Sc": 2.25, "O": 62.55}, "method": "A learned potential (a NEP fitted to r²SCAN) cooled 16 melts of about 400 atoms from 3552 K at 7 K/ps in LAMMPS. Anions were kept from pairing in the melts, and any percentage of N in the name is of the anions. The densities and neighbours are the potential's, at 300 K, over the 16 that stayed amorphous. The mean coordination counts the anions around a cation, which lie within 2.4 Å of Al, 3.2 Å of La, 2.75 Å of Sc and 2.1 Å of Si. The neighbours are counted in the same way. The rest are means over small cells, which the potential quenched faster. r²SCAN in the DFT code relaxed the atoms without spin, in a cell whose volume the potential had set, and HSE06 was run on the result. A gap lies between a cell's highest filled and lowest empty levels at Γ, so tail and defect states count. The formation energy is from the elements' crystals and O₂ and N₂ molecules, with no correction. The quench is many orders of magnitude faster than any real melt's, and the glass has no hydrogen or pores, so a deposited film may be denser or lighter. This composition may crystallise or unmix when it is really melted.", "check_against_measurements": {"summary": "This method's density was compared with 56 measurements on bulk silicate, aluminate and oxynitride glasses, of which 23 were new after the potential's last refit. It was 4% low on average and 11% low at worst, in the only glass with Ta, and a change between two glasses was off by 3.7% (root mean square). Only one glass had Ti, and every one with nitrogen also had Mg, Sr, Sc, Y or La. The number density is the same quantity over the known mean mass, so it has the same errors. No deposited film was compared, and nor was any gap, formation energy or coordination number.", "properties": {"density": {"bar": "met", "least_change_taken_as_resolved": "8%"}, "number density": {"bar": "met", "least_change_taken_as_resolved": "8%"}}}, "density_g_per_cm3": {"mean": 4.749, "standard_error": 0.01}, "atoms_per_nm3": {"mean": 68.041, "standard_error": 0.143}, "mean_coordination": {"mean": 5.8, "standard_error": 0.01}, "formation_energy_ev_per_atom": {"mean": -3.425, "standard_error": 0.007}, "r2scan_gap_ev": {"mean": 4.431, "standard_error": 0.056}, "hse06_gap_ev": {"mean": 5.535, "standard_error": 0.066}, "each_glass_density_g_per_cm3": [4.681, 4.798, 4.773, 4.706, 4.763, 4.702, 4.755, 4.702, 4.783, 4.714, 4.728, 4.825, 4.764, 4.773, 4.765, 4.758], "neighbours": {"Al": {"O": {"number": 4.13, "distance_angstrom": 1.783}}, "La": {"O": {"number": 7.315, "distance_angstrom": 2.573}}, "Sc": {"O": {"number": 5.632, "distance_angstrom": 2.135}}, "Si": {"O": {"number": 4.0, "distance_angstrom": 1.638}}}, "small_cells": {"asked": 6, "relaxed": 6, "with_hse06": 6, "whose_relaxation_ended_early": 0, "with_crystalline_order": 0}, "run_times": ["a learned potential's quench at 7 K/ps in LAMMPS, 4 melts to a run, 4 runs (398 to 403 atoms): 2,871 to 3,697 s each on 4 vCPUs (AMD EPYC).", "a learned potential's quench of 6 small cells in LAMMPS (80 atoms): 214 s on 4 vCPUs (AMD EPYC).", "r²SCAN relaxation, 6 runs (80 to 83 atoms): 32 to 188 s each on 16 vCPUs (AMD EPYC, Intel Xeon).", "r²SCAN single point, 6 runs (80 to 83 atoms): 8 to 21 s each on 16 vCPUs (AMD EPYC, Intel Xeon).", "HSE06 single point, 6 runs (80 to 83 atoms): 17 to 57 s each on 16 vCPUs (AMD EPYC, Intel Xeon)."]}